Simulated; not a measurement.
{"series": "The ions of ZrCpHₙ, in the gas", "what_changes": "the number of H ligands, n", "about": "These values are gathered from the members' own records, and the series may have further members that aren't given here. A pair of members is compared in the methods that have both. The methods disagree on it if two put it in opposite orders, each by more than any stated margin, and it's otherwise too close to tell if one is within that margin. Signs are counted likewise. A percentage is null where the mean size is within the margin. Agreement between methods doesn't show that they're right.", "quantities": [{"quantity": "the vertical ionisation energy, in eV", "methods_and_checks": ["Single points in PySCF, in a triple-zeta basis with diffuse functions (quadruple zeta for CCSD(T)), on ωB97X-D3(BJ) structures, with a shared spin–orbit shift and, unless the value is vertical, zero-point energy. A member may never have been made. The check that follows covers only the members that are marked as within it. On 24 measured vertical ionisation energies of transition metals' compounds (d⁰ and d¹⁰ halides and oxides, metallocenes and two carbonyls), ωB97M-V is off by a mean of 0.22 eV (2.3%), which passes the limit of 5% that was set beforehand, as do its trends."], "members": [{"member": "ZrCp", "note": "The doublet of ZrCp lies too close to its quartet to be sure of its spin.", "ωB97M-V": 5.34, "PBE0-D3(BJ)": 5.48, "r²SCAN-D4": 5.49, "B2GP-PLYP-D3(BJ)": 5.32, "CCSD(T)": 5.43}, {"member": "ZrCpH", "ωB97M-V": 6.05, "PBE0-D3(BJ)": 6.18, "r²SCAN-D4": 6.28, "B2GP-PLYP-D3(BJ)": 6.16, "CCSD(T)": 6.24}, {"member": "ZrCpH2", "ωB97M-V": 6.59, "PBE0-D3(BJ)": 6.6, "r²SCAN-D4": 6.64, "B2GP-PLYP-D3(BJ)": 6.57, "CCSD(T)": 6.62}, {"member": "ZrCpH3", "ωB97M-V": 9.7, "PBE0-D3(BJ)": 9.45, "r²SCAN-D4": 9.25, "B2GP-PLYP-D3(BJ)": 9.74, "CCSD(T)": 9.76}], "agreement": {"margin": 0.05, "all methods": {"on_each_member's_sign": {"agree": 4, "disagree": 0}, "on_each_pair's_order": {"agree": 6, "disagree": 0}}, "PBE0-D3(BJ) against ωB97M-V": {"on_each_member's_sign": {"agree": 4, "disagree": 0}, "on_each_pair's_order": {"agree": 6, "disagree": 0}, "mean_difference": 0.0075, "mean_absolute_difference_as_percent_of_the_mean_size": 1.9, "mean_absolute_difference_in_changes_between_members_as_percent_of_their_mean_size": 9.5}, "r²SCAN-D4 against ωB97M-V": {"on_each_member's_sign": {"agree": 4, "disagree": 0}, "on_each_pair's_order": {"agree": 6, "disagree": 0}, "mean_difference": -0.005, "mean_absolute_difference_as_percent_of_the_mean_size": 3.2, "mean_absolute_difference_in_changes_between_members_as_percent_of_their_mean_size": 15.7}, "B2GP-PLYP-D3(BJ) against ωB97M-V": {"on_each_member's_sign": {"agree": 4, "disagree": 0}, "on_each_pair's_order": {"agree": 6, "disagree": 0}, "mean_difference": 0.0275, "mean_absolute_difference_as_percent_of_the_mean_size": 0.7, "mean_absolute_difference_in_changes_between_members_as_percent_of_their_mean_size": 3.3}, "CCSD(T) against ωB97M-V": {"on_each_member's_sign": {"agree": 4, "disagree": 0}, "on_each_pair's_order": {"agree": 6, "disagree": 0}, "mean_difference": 0.0925, "mean_absolute_difference_as_percent_of_the_mean_size": 1.3, "mean_absolute_difference_in_changes_between_members_as_percent_of_their_mean_size": 3.7}}}, {"quantity": "the adiabatic ionisation energy, in eV", "methods_and_checks": ["Single points in PySCF, in a triple-zeta basis with diffuse functions (quadruple zeta for CCSD(T)), on ωB97X-D3(BJ) structures, with a shared spin–orbit shift and, unless the value is vertical, zero-point energy. A member may never have been made. Each ion has the lowest form that any start reached. Other isomers weren't searched for, and may lie lower. The check that follows covers only the members that are marked as within it. On 23 measured adiabatic ionisation energies of transition metals' compounds (small oxides, carbonyls, Cp compounds and three monofluorides), ωB97M-V is off by a mean of 0.22 eV (2.9%), which passes the limit of 5% that was set beforehand, as do its trends."], "members": [{"member": "ZrCp", "note": "The doublet of ZrCp lies too close to its quartet to be sure of its spin.", "ωB97M-V": 5.34, "PBE0-D3(BJ)": 5.48, "r²SCAN-D4": 5.5, "B2GP-PLYP-D3(BJ)": 5.32, "CCSD(T)": 5.44}, {"member": "ZrCpH", "ωB97M-V": 5.94, "PBE0-D3(BJ)": 5.96, "r²SCAN-D4": 6.02, "B2GP-PLYP-D3(BJ)": 5.99, "CCSD(T)": 6.04}, {"member": "ZrCpH2", "ωB97M-V": 6.3, "PBE0-D3(BJ)": 6.23, "r²SCAN-D4": 6.28, "B2GP-PLYP-D3(BJ)": 6.26, "CCSD(T)": 6.31}, {"member": "ZrCpH3", "note": "ZrCpH3⁺ has 1 new H–H contact at a bonding distance (0.80 Å). So this value isn't comparable with an intact ion's.", "ωB97M-V": 7.26, "PBE0-D3(BJ)": 7.06, "r²SCAN-D4": 7.1, "B2GP-PLYP-D3(BJ)": 7.21, "CCSD(T)": 7.29}], "agreement": {"margin": 0.05, "all methods": {"on_each_member's_sign": {"agree": 4, "disagree": 0}, "on_each_pair's_order": {"agree": 6, "disagree": 0}}, "PBE0-D3(BJ) against ωB97M-V": {"on_each_member's_sign": {"agree": 4, "disagree": 0}, "on_each_pair's_order": {"agree": 6, "disagree": 0}, "mean_difference": -0.0275, "mean_absolute_difference_as_percent_of_the_mean_size": 1.7, "mean_absolute_difference_in_changes_between_members_as_percent_of_their_mean_size": 18.1}, "r²SCAN-D4 against ωB97M-V": {"on_each_member's_sign": {"agree": 4, "disagree": 0}, "on_each_pair's_order": {"agree": 6, "disagree": 0}, "mean_difference": 0.015, "mean_absolute_difference_as_percent_of_the_mean_size": 1.7, "mean_absolute_difference_in_changes_between_members_as_percent_of_their_mean_size": 17.3}, "B2GP-PLYP-D3(BJ) against ωB97M-V": {"on_each_member's_sign": {"agree": 4, "disagree": 0}, "on_each_pair's_order": {"agree": 6, "disagree": 0}, "mean_difference": -0.015, "mean_absolute_difference_as_percent_of_the_mean_size": 0.6, "mean_absolute_difference_in_changes_between_members_as_percent_of_their_mean_size": 5.2}, "CCSD(T) against ωB97M-V": {"on_each_member's_sign": {"agree": 4, "disagree": 0}, "on_each_pair's_order": {"agree": 6, "disagree": 0}, "mean_difference": 0.06, "mean_absolute_difference_as_percent_of_the_mean_size": 1.0, "mean_absolute_difference_in_changes_between_members_as_percent_of_their_mean_size": 5.6}}}, {"quantity": "the adiabatic electron affinity, in eV", "methods_and_checks": ["Single points in PySCF, in a triple-zeta basis with diffuse functions (quadruple zeta for CCSD(T)), on ωB97X-D3(BJ) structures, with a shared spin–orbit shift and, unless the value is vertical, zero-point energy. A member may never have been made. Each ion has the lowest form that any start reached. Other isomers weren't searched for, and may lie lower. The check that follows covers only the members that are marked as within it. On 36 measured adiabatic electron affinities of transition metals' compounds (mostly oxides and carbonyls, with only two halides), ωB97M-V is off by a mean of 0.20 eV (9.8%), which passes the limit of 12% that was set beforehand, as do its trends."], "members": [{"member": "ZrCp", "note": "The doublet of ZrCp lies too close to its quartet to be sure of its spin. In ωB97M-V, ZrCp⁻ is a mixture of spins (⟨S²⟩ is 2.20, against 2.00 for a pure triplet), and no energy is corrected for that.", "ωB97M-V": 0.64, "PBE0-D3(BJ)": 0.61, "r²SCAN-D4": 0.65, "B2GP-PLYP-D3(BJ)": 0.67, "CCSD(T)": 0.88}, {"member": "ZrCpH", "note": "The methods disagree on the spin of ZrCpH⁻: the doublet is lower in ωB97M-V, by up to 0.03 eV. The relaxed ZrCpH⁻ is taken as the quartet in every method.", "ωB97M-V": 0.45, "PBE0-D3(BJ)": 0.63, "r²SCAN-D4": 0.7, "B2GP-PLYP-D3(BJ)": 0.47, "CCSD(T)": 0.55}, {"member": "ZrCpH2", "ωB97M-V": 0.65, "PBE0-D3(BJ)": 0.72, "r²SCAN-D4": 0.77, "B2GP-PLYP-D3(BJ)": 0.6, "CCSD(T)": 0.68}, {"member": "ZrCpH3", "ωB97M-V": 0.67, "PBE0-D3(BJ)": 0.66, "r²SCAN-D4": 0.7, "B2GP-PLYP-D3(BJ)": 0.57, "CCSD(T)": 0.66}], "agreement": {"margin": 0.05, "all methods": {"on_each_member's_sign": {"agree": 4, "disagree": 0}, "on_each_pair's_order": {"agree": 1, "disagree": 1, "too_close_to_tell": 4}}, "PBE0-D3(BJ) against ωB97M-V": {"on_each_member's_sign": {"agree": 4, "disagree": 0}, "on_each_pair's_order": {"agree": 1, "disagree": 0, "too_close_to_tell": 5}, "mean_difference": 0.0525, "mean_absolute_difference_as_percent_of_the_mean_size": 12.0, "mean_absolute_difference_in_changes_between_members_as_percent_of_their_mean_size": 106.0}, "r²SCAN-D4 against ωB97M-V": {"on_each_member's_sign": {"agree": 4, "disagree": 0}, "on_each_pair's_order": {"agree": 1, "disagree": 0, "too_close_to_tell": 5}, "mean_difference": 0.102, "mean_absolute_difference_as_percent_of_the_mean_size": 17.0, "mean_absolute_difference_in_changes_between_members_as_percent_of_their_mean_size": 120.9}, "B2GP-PLYP-D3(BJ) against ωB97M-V": {"on_each_member's_sign": {"agree": 4, "disagree": 0}, "on_each_pair's_order": {"agree": 3, "disagree": 0, "too_close_to_tell": 3}, "mean_difference": -0.025, "mean_absolute_difference_as_percent_of_the_mean_size": 8.3, "mean_absolute_difference_in_changes_between_members_as_percent_of_their_mean_size": 68.7}, "CCSD(T) against ωB97M-V": {"on_each_member's_sign": {"agree": 4, "disagree": 0}, "on_each_pair's_order": {"agree": 3, "disagree": 0, "too_close_to_tell": 3}, "mean_difference": 0.09, "mean_absolute_difference_as_percent_of_the_mean_size": 15.8, "mean_absolute_difference_in_changes_between_members_as_percent_of_their_mean_size": 122.4}}}, {"quantity": "the peak of the total cross section for ionisation by electrons, in Å²", "methods_and_checks": ["The binary-encounter-Bethe (BEB) model, on PySCF's Hartree–Fock orbitals with its threshold moved to DFT's ionisation energy, or on G₀W₀'s levels from ωB97X-D3(BJ). Both have core potentials beyond Ne. On 1 measured peak cross section of a transition metal's compound, BEB on Hartree–Fock's levels is off by 0.30 Å² (2.0%), but that is too few to judge."], "members": [{"member": "ZrCp", "note": "The doublet of ZrCp lies too close to its quartet to be sure of its spin.", "BEB on Hartree–Fock's levels": 18.8, "BEB on G₀W₀'s levels": 20.4}, {"member": "ZrCpH", "BEB on Hartree–Fock's levels": 16.7, "BEB on G₀W₀'s levels": 18.7}, {"member": "ZrCpH2", "BEB on Hartree–Fock's levels": 16.5, "BEB on G₀W₀'s levels": 18.5}, {"member": "ZrCpH3", "BEB on Hartree–Fock's levels": 16.1, "BEB on G₀W₀'s levels": 18.2}], "agreement": {"BEB on G₀W₀'s levels against BEB on Hartree–Fock's levels": {"on_each_member's_sign": {"agree": 4, "disagree": 0}, "on_each_pair's_order": {"agree": 6, "disagree": 0}, "mean_difference": 1.92, "mean_absolute_difference_as_percent_of_the_mean_size": 11.3, "mean_absolute_difference_in_changes_between_members_as_percent_of_their_mean_size": 18.1}}}, {"quantity": "the mean static electronic polarisability, in Å³", "methods_and_checks": ["ωB97M-V without its VV10 term, in PySCF, with all electrons in x2c-TZVPPall and diffuse functions. The polarisability is the electronic part alone, from the dipole in small static fields. The check that follows covers only the members that are marked as within it. On 16 measured polarisabilities (of hydrides, halides, three metallocenes and OsO4), ωB97M-V is off by a mean of 0.31 Å³ (3.6%), which passes the limit of 6% that was set beforehand, as do its trends."], "members": [{"member": "ZrCp", "note": "The doublet of ZrCp lies too close to its quartet to be sure of its spin.", "ωB97M-V": 30.4}, {"member": "ZrCpH", "ωB97M-V": 18.0}, {"member": "ZrCpH2", "ωB97M-V": 15.7}, {"member": "ZrCpH3", "ωB97M-V": 14.7}]}]}